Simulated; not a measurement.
{"film": "amorphous In–Zn oxide (In:Zn = 5:1)", "defect": "one H in an oxygen vacancy", "series": "Single H atoms in oxygen vacancies in amorphous In–Zn oxide (In:Zn = 5:1), from site to site", "method": "Plane-wave PAW DFT in our DFT code, at the one k-point (¼, ¼, ¼) and at the film's own fixed lattice. r²SCAN found the structures, with the middle of a smooth cutoff at 330 eV in the searches and then at 540 eV. HSE06, DD-PBE0 and HISS are single points at those structures, at 510 eV. DD-PBE0 has 1/ε∞ = 0.244 of exact exchange, by the film's calculated ε∞, and HISS is a double range-separated hybrid. An even number of electrons was relaxed without spin, and then tested for a lower magnetic state in r²SCAN, but in the hybrids only at saddles with a narrow gap. \"HSE06, relaxed\" is no single point, but has each structure converged again in HSE06. At each charge DFT relaxed starting structures about the site, and for a full shell that stayed there a learned potential proposed more. The lowest form at the site was taken, which needn't be the lowest in the cell. Where hops were searched, it then settled, step by step, into any lower minimum that it reaches with its electrons kept, either over less than 0.2 eV or, if that minimum is no hop away, by a way no higher than its lowest hop. Values are for the settled form unless they say otherwise. Only forms with the H on metal were searched, and a hydroxyl beside trapped electrons may lie lower. Further electrons count as the defect's if a metal within 4.2 Å of the H has a good share of them, so their trap may be a new bond beside it. Some starts at −1 moved metals or an O by 1 to 3 Å to make room for one, and how fast such a form arises is unknown. The learned potential followed up only the first round of those starts, and only where that gave a new or lower form. A formation energy has the Fermi level at the conduction edge, counts O from ½O₂ and H from ½H₂ at rest, and has Kumagai and Oba's correction for a charge's images. A level (q/q′) is the Fermi level at which those charges tie. Levels are counted from the same method's conduction edge in the perfect cell, with its atoms at rest, so a negative one is in the gap and a positive one in the band. That edge is at Γ, from a 2×2×2 mesh. Electrons that spread over more than a quarter of the atoms are the band's, and give no value. Atoms' shares and charges, lengths and harmonic wavenumbers are r²SCAN's. A free energy adds the ideal gas and three modes for each atom that comes or goes, and no other change in the film's vibrations or edges. To see whether the glass itself had relaxed, each full shell's form was undone, with any missing O put back in the best of up to 25 holes. A form one hop away wasn't, and may include such a gain. It's the end of one of the lowest few hops, and others may end lower. In, Ga and Zn count as bonded to O within 2.65, 2.35 and 2.5 Å, and to H within 2.45, 2.2 and 2.25. A bond to O is broken or made if it passes that by 0.15 Å on both sides. Coordinates are in Å from the O, the vacant site, the H or the middle of two H.", "film's_making": "The film is modelled by 7 cubic, periodic and stoichiometric cells of 174 atoms, with no surface and no hydrogen of their own. A learned potential cooled each from a melt, at 30 K/ps from 1,900 to 700 K, at no pressure. Most compositions were cooled more slowly, but those like this one then tend to crystallise. 1 more of this film's cells was dropped for beginning to crystallise. r²SCAN relaxed the cells to zero pressure, though a cube keeps a shear stress of about 1 GPa, and aged them: it put a vacancy (neutral, and +2) or a proton at each O, or a hydride beside each metal atom, relaxed, undid that and relaxed again, and kept any form that was over 0.04 eV lower with no O–O or metal–metal bond. A wider search can still find lower ones. A sputtered or ALD film isn't made so, and its structure may differ.", "known_errors": "At 34 sites r²SCAN's search was repeated with twice the effort and another seed. Of their 60 forms, 49 kept their energy within 0.05 eV. Seven came out lower, by up to 0.4 eV (about 30% of r²SCAN's gap), and four higher, by up to 0.75. Forms in five compositions were relaxed again in cells eight times as large, in r²SCAN at the lower cutoff and with no new search. Some bare vacancies then gave their electrons to the band, and fell by 0.4 to 1.5 eV (30% of r²SCAN's gap or more), so the small cell can hold forms that a film wouldn't. They were all three neutral ones whose filled level lay within 0.3 eV of the conduction edge, three of 13 from there to 0.7, and seven of nine at +1 within 0.6, but none of 13 deeper forms. With electrons kept at the defect, 39 levels moved by 0.05 eV (root mean square; 4% of that gap), and 81 formation energies by 0.06, but 20 others, in which more than five atoms move over 0.5 Å, by 0.18 (15%). At the same structures, 16 r²SCAN levels differed in VASP by 0.04 eV, and 40 formation energies by 0.07 (root mean squares; 3 and 5% of the gap). From each method's conduction edge, 29 levels lay on average 0.57 eV higher in r²SCAN than in the RPA with G₀W₀'s edge, and 0.40 higher in HSE06 (19 and 14% of G₀W₀'s gap). DD-PBE0's and HISS's differed from the RPA's by 2 and 5% of it (root mean squares), though their gaps are 17% wider. Those tests were made before starts that rearrange the film were added at −1. With about twice the starts, that form's energy then stayed within 0.05 eV at 11 of 16 sites, fell at two, by up to 0.7 eV (about half of r²SCAN's gap), and rose at three, by up to 0.5. In cells eight times as large, 20 forms with two electrons trapped beside one H were relaxed again too. Five of the nine whose filled level lay over r²SCAN's conduction edge or within 0.3 eV of it gave them to the band, but none of 11 deeper ones. With their electrons kept, their levels moved by 0.05 eV (root mean square; 3% of r²SCAN's gap). ", "lab_check": "We found no measured thermodynamic level or formation energy of this defect in an amorphous film, so those and their trends with composition are unchecked. In crystalline ZnO, r²SCAN makes H on an O site a shallow donor, as is observed. Five of hydrogen's harmonic wavenumbers in crystalline ZnO and In₂O₃ were 5.3% from measured ones in r²SCAN (root mean square, with the stretches' anharmonicity taken out), which just misses our bar of 5%. This defect's two were 8% low and 5% high. HSE06's gap of amorphous InGaZnO₄ is 21% under measured ones, and DD-PBE0's and HISS's are 8 to 9% over.", "cell": {"atoms": "In60 Zn12 O102", "side_Å": 13.31, "film's_density_g/cm³": 6.63}, "site": "cell 2, site 88 (InZn2), an O that was chosen at random, apart from its cell's others", "that_O_in_the_perfect_film": {"its_metals_(and_how_many_O_each_has)": "Zn at 1.86 Å (4 O), Zn at 1.98 Å (4 O), In at 2.04 Å (5 O)", "Bader_charge_e": -1.28, "electron's_potential_energy_over_the_mean_at_O_eV": 0.45, "atoms_within_3.5_Å_xyz": "O 0.00 0.00 0.00; Zn -0.51 1.78 0.19; Zn -1.10 -0.23 -1.63; In 1.67 -0.77 0.87; O -1.55 -2.08 -1.38; O -2.38 1.60 1.00; O 2.97 -0.74 -0.74; O 0.36 -0.34 -3.14; O -0.23 2.91 -1.42; O -1.97 -1.94 1.73; O 1.10 -1.54 2.70; O -2.58 1.18 -1.79"}, "cell's_gap_eV": {"r²SCAN": 0.89, "HSE06": 1.91, "DD-PBE0": 2.54, "HISS": 2.81, "HSE06, relaxed": 1.98}, "calculated_static_permittivity_in_the_correction": 15.4, "charges": [{"charge": "+1", "starting_structures": "28", "hydrogen_is": "H on metal", "hydrogen": [{"nearest_O_Å": 2.799, "its_metals": "Zn at 1.71 Å (3 O), In at 1.79 Å (3 O)", "Bader_charge_e": -0.4}], "from_the_chosen_site_Å": 0.54, "film's_change": {"furthest_move": "In by 1.07 Å", "move_over_0.5_Å": "2 In, 5 O and 1 Zn", "bonds_broken": "4 In–O", "bonds_made": "4 In–O and 2 Zn–O"}, "atoms_within_3.5_Å_xyz": "H 0.00 0.00 0.00; Zn -0.73 1.53 -0.23; In 1.46 -0.79 0.67; O -2.42 1.22 0.70; Zn -1.70 -0.71 -2.37; O 0.81 -2.19 2.00; O 2.63 -1.34 -0.90; O -0.31 2.42 -1.89; O -0.05 2.99 0.86; O -1.57 -2.44 -1.50; O 0.16 -0.80 -3.34; O 2.99 0.00 1.73", "H's_wavenumbers_cm⁻¹": [1714, 707, 426], "formation_energy_eV": {"r²SCAN": 1.96, "HSE06": 1.87, "DD-PBE0": 2.16, "HISS": 2.37, "HSE06, relaxed": 1.9}, "of_which_the_images'_correction_in_r²SCAN_eV": 0.08, "a_lower_form_one_hop_away": {"hop": "from H on metal to a hydroxyl", "barrier_in_r²SCAN_eV": 0.98, "formation_energy_eV": {"r²SCAN": 0.85, "HSE06": 0.8, "DD-PBE0": 1.07, "HISS": 1.46, "HSE06, relaxed": 0.86}}, "to_add_for_a_free_energy_eV": {"note": "Those two gases can't be in equilibrium together. In H₂, water sets a far lower potential for O, which wasn't calculated."}}, {"charge": "0", "starting_structures": "8, of which 7 gave electrons to the conduction band and 1 trapped their charge elsewhere in the film", "no_form": "r²SCAN found none here, and the hybrids weren't tried."}, {"charge": "−1", "starting_structures": "90, of which 73 gave electrons to the conduction band, 1 trapped their charge elsewhere in the film and 1 went to another place or bonding", "hydrogen_is": "H on metal", "hydrogen": [{"nearest_O_Å": 2.88, "its_metals": "Zn at 1.62 Å (3 O), Zn at 1.80 Å (3 O)", "Bader_charge_e": -0.42}], "trapped_electrons": {"of_the_highest_filled_level": "Zn with 3 O has 18% (and gains 0.43 e), In with 3 O has 18% (and gains 0.69 e)", "closest_of_those_metals": "Zn–In at 2.62 Å, against 3.42 in the perfect film"}, "from_the_chosen_site_Å": 0.45, "film's_change": {"furthest_move": "O by 2.09 Å", "move_over_0.5_Å": "2 O and 1 In", "bonds_broken": "1 In–O and 1 Zn–O", "bonds_made": "3 In–O"}, "atoms_within_3.5_Å_xyz": "H 0.00 0.00 0.00; Zn -0.44 1.49 0.45; Zn -1.11 -0.43 -1.35; O 0.42 -0.66 -2.77; O -1.46 -2.28 -1.00; O -2.29 1.24 1.26; O -0.19 2.72 -1.12; O 2.67 -1.27 -0.23; In 2.40 -0.48 1.76; O -2.56 0.95 -1.50; O 1.33 1.00 2.78; In 2.51 -0.86 -2.18", "H's_wavenumbers_cm⁻¹": [1545, 970, 564], "trapped_electrons'_Kohn–Sham_level_eV": {"r²SCAN": 0.03, "HSE06": -0.47, "DD-PBE0": -1.07, "HISS": -0.95, "HSE06, relaxed": -0.53}, "formation_energy_eV": {"r²SCAN": 4.45, "HSE06": 4.24, "DD-PBE0": 3.96, "HISS": 4.29, "HSE06, relaxed": 4.22}, "of_which_the_images'_correction_in_r²SCAN_eV": 0.09, "to_add_for_a_free_energy_eV": {"for its H, against 0.05 bar of H₂": {"100 °C": 0.31}, "note": "Those two gases can't be in equilibrium together. In H₂, water sets a far lower potential for O, which wasn't calculated."}}], "level_(+1/−1)_from_the_conduction_edge_eV": {"r²SCAN": 1.25, "HSE06": 1.19, "DD-PBE0": 0.9, "HISS": 0.96, "HSE06, relaxed": 1.16}, "that_level_with_the_lower_forms_one_hop_away_eV": {"r²SCAN": 1.8, "HSE06": 1.72, "DD-PBE0": 1.44, "HISS": 1.41, "HSE06, relaxed": 1.68}, "stable_charge_at_the_conduction_edge,_before_any_hop": {"r²SCAN": "+1", "HSE06": "+1", "DD-PBE0": "+1", "HISS": "+1", "HSE06, relaxed": "+1"}, "those_methods_agree_on_it": true, "formation_energy_of_this_site's_vacancy_with_no_H,_before_any_settling_elsewhere,_by_charge_eV": {"+2": {"r²SCAN": 2.62, "HSE06": 2.64, "DD-PBE0": 3.21, "HISS": 3.54, "HSE06, relaxed": 2.72}, "0": {"r²SCAN": 2.21, "HSE06": 2.02, "DD-PBE0": 2.02, "HISS": 2.33, "HSE06, relaxed": 2.05}}, "energy_of_filling_it_from_H₂,_for_each_H,_with_electrons_at_the_conduction_edge_eV": {"from charge 0 to +1": {"r²SCAN": -0.25, "HSE06": -0.15, "DD-PBE0": 0.13, "HISS": 0.04, "HSE06, relaxed": -0.15}, "from charge +2 to +1": {"r²SCAN": -0.66, "HSE06": -0.77, "DD-PBE0": -1.05, "HISS": -1.17, "HSE06, relaxed": -0.82}}, "notes": ["At charge −1, in r²SCAN, the highest filled level lies over the conduction edge or within 0.3 eV of it, so in a larger cell the band may take its electrons.", "At charge −1, a start in which the vacancy or its H went to another place or bonding lay 0.6 eV lower in the search.", "At charge −1, the film doesn't go back once the defect is undone, but in r²SCAN stays 0.20 eV over where it began."], "note_on_the_runs": "A run of rough relaxations has up to four, with the time of all and the steps of the longest.", "run_times": ["rough r²SCAN relaxations of a search, in our DFT code, 12 runs (174 atoms): 39 to 329 s each on 8 vCPUs (AMD EPYC).", "relaxations with a learned potential, and not DFT (174 atoms): 4 s on one shared H100.", "rough r²SCAN relaxations of a search, in our DFT code, 52 runs (174 atoms): 180 to 4,086 s each on 4 vCPUs (AMD EPYC, AMD EPYC 9755, Intel Xeon).", "r²SCAN relaxation and single point, in our DFT code, 5 runs (174 atoms): 211 to 361 s each on 8 vCPUs (AMD EPYC, AMD EPYC 9755, Intel Xeon).", "single points in HSE06, DD-PBE0, HISS, with the search for lower states, in our DFT code, 2 runs (174 atoms): 42 to 57 s each on one H100.", "HSE06 relaxation and single point, in our DFT code, 2 runs (174 atoms): 23 to 42 s each on one H100.", "r²SCAN force constants by finite differences, in our DFT code, 3 runs (174 atoms): 210 to 1,114 s each on 8 vCPUs (AMD EPYC, AMD EPYC 9755, Intel Xeon).", "the molecule O₂ in each method, in our DFT code (2 atoms): 76 s on one H200.", "the molecule H₂ in each method, in our DFT code (2 atoms): 63 s on one H200.", "single points in HSE06, DD-PBE0, HISS, with the search for lower states, in our DFT code (174 atoms): 1,539 s on 16 vCPUs (Intel Xeon).", "HSE06 relaxation and single point, in our DFT code (174 atoms): 1,966 s on 16 vCPUs (Intel Xeon).", "single points in r²SCAN, HSE06, DD-PBE0, HISS, with the search for lower states, in our DFT code (174 atoms): 3,506 s on 32 vCPUs (AMD EPYC).", "single points in HSE06, with the search for lower states, in our DFT code (174 atoms): 49 s on one H100."]}